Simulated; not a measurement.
{"series": "The Σ29 (520)[001] symmetric tilt boundary in fcc crystals", "what_changes": "the crystal", "about": "These values are gathered from the members' own records, and the series may have further members that aren't given here. A pair of members is compared in the methods that have both. The methods disagree on it if two put it in opposite orders, each by more than any stated margin, and it's otherwise too close to tell if one is within that margin. Signs are counted likewise. A percentage is null where the mean size is within the margin. Agreement between methods doesn't show that they're right.", "quantities": [{"quantity": "the boundary's energy, in J/m²", "methods_and_checks": [{"for": ["Al", "Au", "Cu", "Ir", "Rh"], "about": "DFT at 0 K in the DFT code, on the lowest form that a search with potentials found, but for any that was set aside. r²SCAN relaxed it, and PBEsol and RPBE are single points, scaled to their own bulk volumes. The parted faces keep the boundary's repeat, with no larger reconstruction, and may keep part of the boundary. This sort missed its lab check, of clean boundaries in metals. The median of three of our higher-energy boundaries stood for a polycrystal. The energies were measured hot, and ours are at 0 K. Works of separation are unchecked."}, {"for": ["Pd", "Pt"], "about": "DFT at 0 K in the DFT code, on the lowest form that a search with potentials found, but for any that was set aside. The parted faces keep the boundary's repeat, with no larger reconstruction, and may keep part of the boundary. This sort missed its lab check, of clean boundaries in metals. The median of three of our higher-energy boundaries stood for a polycrystal. The energies were measured hot, and ours are at 0 K. Works of separation are unchecked."}], "members": [{"member": "Al", "r²SCAN": 0.687, "PBEsol": 0.588, "RPBE": 0.515}, {"member": "Au", "note": "The grains are distorted even in their middles (an atom's neighbours lie up to 0.13 Å from their places), so the two boundaries interact. ", "r²SCAN": 0.416, "PBEsol": 0.571, "RPBE": 0.346}, {"member": "Cu", "r²SCAN": 1.059, "PBEsol": 1.105, "RPBE": 0.858}, {"member": "Ir", "r²SCAN": 1.908, "PBEsol": 2.082, "RPBE": 1.744}, {"member": "Pd"}, {"member": "Pt"}, {"member": "Rh", "r²SCAN": 1.619, "PBEsol": 1.805, "RPBE": 1.461}]}, {"quantity": "the work of separation, in J/m²", "methods_and_checks": [{"for": ["Al", "Au", "Cu", "Ir", "Rh"], "about": "DFT at 0 K in the DFT code, on the lowest form that a search with potentials found, but for any that was set aside. r²SCAN relaxed it, and PBEsol and RPBE are single points, scaled to their own bulk volumes. The parted faces keep the boundary's repeat, with no larger reconstruction, and may keep part of the boundary. This sort missed its lab check, of clean boundaries in metals. The median of three of our higher-energy boundaries stood for a polycrystal. The energies were measured hot, and ours are at 0 K. Works of separation are unchecked."}, {"for": ["Pd", "Pt"], "about": "DFT at 0 K in the DFT code, on the lowest form that a search with potentials found, but for any that was set aside. The parted faces keep the boundary's repeat, with no larger reconstruction, and may keep part of the boundary. This sort missed its lab check, of clean boundaries in metals. The median of three of our higher-energy boundaries stood for a polycrystal. The energies were measured hot, and ours are at 0 K. Works of separation are unchecked."}], "members": [{"member": "Al", "r²SCAN": 1.64, "PBEsol": 1.8, "RPBE": 1.36}, {"member": "Au", "note": "The grains are distorted even in their middles (an atom's neighbours lie up to 0.13 Å from their places), so the two boundaries interact. ", "r²SCAN": 1.69, "PBEsol": 1.94, "RPBE": 0.94}, {"member": "Cu", "r²SCAN": 2.78, "PBEsol": 2.93, "RPBE": 1.93}, {"member": "Ir", "r²SCAN": 4.74, "PBEsol": 5.0, "RPBE": 3.84}, {"member": "Pd"}, {"member": "Pt"}, {"member": "Rh", "r²SCAN": 3.98, "PBEsol": 4.28, "RPBE": 3.11}]}, {"quantity": "the excess volume, in Å³/Å²", "methods_and_checks": [{"for": ["Al", "Au", "Cu", "Ir", "Rh"], "about": "DFT at 0 K in the DFT code, on the lowest form that a search with potentials found, but for any that was set aside. r²SCAN relaxed it, and PBEsol and RPBE are single points, scaled to their own bulk volumes. The parted faces keep the boundary's repeat, with no larger reconstruction, and may keep part of the boundary. This sort missed its lab check, of clean boundaries in metals. The median of three of our higher-energy boundaries stood for a polycrystal. The energies were measured hot, and ours are at 0 K. Works of separation are unchecked."}, {"for": ["Pd", "Pt"], "about": "DFT at 0 K in the DFT code, on the lowest form that a search with potentials found, but for any that was set aside. The parted faces keep the boundary's repeat, with no larger reconstruction, and may keep part of the boundary. This sort missed its lab check, of clean boundaries in metals. The median of three of our higher-energy boundaries stood for a polycrystal. The energies were measured hot, and ours are at 0 K. Works of separation are unchecked."}], "members": [{"member": "Al", "r²SCAN": 0.5}, {"member": "Au", "note": "The grains are distorted even in their middles (an atom's neighbours lie up to 0.13 Å from their places), so the two boundaries interact. ", "r²SCAN": 0.36}, {"member": "Cu", "r²SCAN": 0.29}, {"member": "Ir", "r²SCAN": 0.42}, {"member": "Pd"}, {"member": "Pt"}, {"member": "Rh", "r²SCAN": 0.36}]}]}